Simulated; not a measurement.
{"formula": "TiC", "space_group": "Fm-3m", "property": "surface energy and work function", "of": {"face": "(1 1 1)", "termination": "half a plane of C, with Ti at 1.25 Å beneath it as cut"}, "method": {"name": "r²SCAN on a slab", "program": "dft", "known_error": "In our r²SCAN tests, work functions were 0.2 eV too low on average and up to 0.7 (37 faces of 16 crystals), and five elements' mean surface energies within 21% of measurement; compounds' are untested."}, "notes": ["The surface stress is rough: in our test on one face of a metal, it went from 0.8 to 1.9 N/m with the mesh and the thickness.", "The cut leaves half of one plane on each side, and a face that ends in a whole plane can have very different values.", "The cut breaks 37.0 Ti–C (2.16 Å) and 37.0 Ti–Ti (3.06 Å) bonds per nm², for the two new faces together.", "The slab is bare and stoichiometric. A learned potential (PET-OMat) chose its cut and starting positions, from which r²SCAN relaxed it. A reconstruction may have been missed, and no other thickness was tried."], "values": {"surface_energy_J_per_m2": 4.51, "work_function_eV": 5.84, "tensile_surface_stress_averaged_over_directions_N_per_m": -3.3, "outer_atoms_move_out_from_slab_middle_A": {"C": -0.23}}, "measured": ["Measured on TiC (Fm-3m): mean surface energy 1.19 J/m² (face).", "Measured on TiC (Fm-3m): mean surface energy 1.19 J/m² (polycrystal).", "Measured: work function 4.7 eV ((111) face)."], "structure": {"cell": {"a": 4.328}, "sites": [["Ti", "4a", 0, 0, 0], ["C", "4b", 0.5, 0.5, 0.5]], "relaxed_in": "r²SCAN", "starting_structure": "a measured one from the Crystallography Open Database", "slab": {"atoms": 24, "thickness_A": 15.0, "surface_cell": {"a": 3.06, "b": 5.3, "gamma": 90.0}}}, "ground_state": {"method": "r²SCAN", "program": "dft", "energy_above_hull_meV_per_atom": 0, "magnetic_order": "none"}, "notes_on_the_results": {"notes": ["Another cut of this face gives 4.6 J/m²."]}, "run_times": {"this_property": ["The learned potential PET-OMat, first guess at the structure, which DFT may not use (2 atoms): 8 s on 4 vCPUs (AMD EPYC).", "The learned potential PET-OMat, screening and relaxations of candidate slabs, 3 runs (at most 112 atoms): from 22 s (1 face) to 38 s (7 faces) on 16 vCPUs (AMD EPYC), summing to 83 s.", "r²SCAN relaxation in a fixed cell, 5 runs (cell with vacuum): from 9 s (14 atoms, 144 k-points, 4 steps) to 85 s (40 atoms, 54 k-points, 5 steps) on 16 vCPUs, summing to 4.4 min.", "r²SCAN single point, 5 runs: from 15 s (2 atoms, 9,720 k-points) to 29 s (4 atoms, 5,148 k-points) on 4 vCPUs (AMD EPYC), summing to 1.8 min.", "r²SCAN single point, 4 runs (cell with vacuum): from 11 s (20 atoms, 234 k-points) to 50 s (40 atoms, 117 k-points) on 16 vCPUs, summing to 2.1 min.", "Together these used 2.2 vCPU-hours.", "These runs were for 5 cuts of its faces together."]}}